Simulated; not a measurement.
{"formula": "YBiIrO6", "space_group": "P-31c", "property": "relaxed structure and formation energy", "method": {"name": "r²SCAN", "program": "dft", "known_error": "On oxides and halides in our tests, it missed measured formation enthalpies by 0.07 eV per atom and volumes by 1% on average. Its competing phases and elements may have used one too. Put on one zero, their energies agreed within 0.13 meV per atom in nine of ten, but about one magnetic run in fifty ended in another state."}, "notes": ["A learned potential took the relaxation's first steps, and DFT finished it. No distortion of lower symmetry was looked for, except any that an order of spins or orbitals brings, so the crystal may be unstable against one.", "The values with spin–orbit coupling rest on a further run, with no atom moved and the spins started along c. All the others leave it out. In our tests on four compounds of Pb, formation energies lay 0.12 eV per atom below measured enthalpies on average without the coupling, and 0.03 below with it.", "The hull is built from a list of measured and predicted phases of these elements, in the same method. Most of those were relaxed by a learned potential and then loosely by DFT, which in a few left the potential's cell as it was.", "In our tests the cohesive energies of 22 transition metals missed by 0.4 eV per atom on average, and a compound carries its elements' errors in proportion.", "Without spin–orbit coupling, which lowers free atoms of Tl, Pb, Bi and Po, the cohesive energy is too high.", "Our list of phases has no other structure of this formula, so none was compared.", "Its two gaps alone don't show whether spin–orbit coupling has inverted the bands.", "With spin–orbit coupling a gap in r²SCAN is usually too narrow, unless the bands are inverted, so it needn't be nearer the real one than the gap without.", "The magnetic orders were compared without spin–orbit coupling, which is strong on Ir, and can change which is lowest.", "r²SCAN can choose the wrong magnetic order, or give one to a crystal that really has none."], "caution": "Some of these results are doubtful; see the notes after them.", "values": {"formation_energy_eV_per_atom": -1.706, "energy_above_hull_meV_per_atom": 85, "cohesive_energy_eV_per_atom": 5.1, "band_gap_eV": 0.33, "gap_is_direct": false, "least_direct_gap_eV": 0.44, "density_g_per_cm3": 7.78, "volume_Å3_per_atom": 13.9, "magnetic_order": "antiferromagnetic", "kind_of_order_is_decided_in_this_method": true, "net_moment_μB_per_formula_unit": 0.0, "formation_energy_with_spin_orbit_eV_per_atom": -1.66, "band_gap_with_spin_orbit_eV": 0.21, "dimensions_of_bonding": 3, "is_polar": false, "nearest_neighbours_Å": {"Ir–O": 1.94, "Y–O": 2.24, "Bi–O": 2.36}, "neighbours": {"Y": "6 O at 2.24 Å [YO₆ octahedron, angles 74 to 98°]", "Bi": "6 O at 2.36 Å [BiO₆ octahedron, angles 86 to 94°]", "Ir": "6 O at 1.94 Å [IrO₆ octahedron]", "O": "1 Ir at 1.94 Å, 1 Y at 2.24 Å and 1 Bi at 2.36 Å"}, "shortest_distances_of_other_pairs_Å": {"Y–Ir": 3.19, "Y–Bi": 3.97, "Bi–Ir": 3.97}, "lowest_mixture_of_other_formulas": [{"formula": "Bi3Ir3O11", "space_group": "Pn-3", "share_of_atoms": 0.42, "formation_energy_eV_per_atom": -1.102, "structure_is_from": "the Materials Project"}, {"formula": "Y3BiO7", "space_group": "P-1", "share_of_atoms": 0.407, "formation_energy_eV_per_atom": -2.997, "structure_is_by_analogy": true}, {"formula": "IrO2", "space_group": "P4_2/mnm", "share_of_atoms": 0.111, "formation_energy_eV_per_atom": -0.949, "structure_is_from": "the Materials Project"}, {"formula": "O2", "space_group": "C2/m", "share_of_atoms": 0.062, "formation_energy_eV_per_atom": -0.028, "structure_is_from": "the Materials Project"}], "energy_above_that_mixture_meV_per_atom": 85}, "structure": {"cell": {"a": 5.529, "c": 9.447}, "sites": [["Y", "2c", "1/3", "2/3", 0.25], ["Bi", "2b", 0, 0, 0], ["Ir", "2d", "2/3", "1/3", 0.25], ["O", "12i", 0.0413, 0.3787, 0.6346]], "relaxed_in": "r²SCAN", "before_relaxation": {"source": "a calculated one from the Alexandria database", "space_group": "P-31c", "cell": {"a": 5.564, "c": 9.524}, "sites": [["Y", "2c", "1/3", "2/3", 0.25], ["Bi", "2b", 0, 0, 0], ["Ir", "2d", "2/3", "1/3", 0.25], ["O", "12i", 0.0396, 0.3763, 0.6335]]}}, "notes_on_the_results": {"notes": ["Through its 6 O, Y shares edges with 3 Ir, and corners with 6 Bi. Through its 6 O, Bi shares corners with 6 Y and 6 Ir. Through its 6 O, Ir shares edges with 3 Y, and corners with 6 Bi.", "The formation energy is relative to hcp Y (ferromagnetic in r²SCAN, unlike the real metal; the moments lower that metal by about 40 meV per Y atom), rhombohedral Bi, fcc Ir and O₂ molecules.", "The band gap is indirect, from Γ to a point near k = (0.23, 0, 0). The least direct gap lies at Γ. Here k is in the reciprocal axes of the conventional cell.", "Without a U, the gap in r²SCAN of a compound with moments on an open d shell can be several times too narrow."]}, "run_times": {"relaxation_and_ground_state": ["The learned potential PET-MAD, first guess at the structure, which DFT may not use (18 atoms): 17 s on 4 vCPUs (AMD EPYC).", "r²SCAN single point, 2 runs (18 atoms): 17 s (144 k-points, light settings) and 23 s (48 k-points, spin-polarised) on 4 vCPUs (AMD EPYC).", "r²SCAN single point, 8 runs (spin-polarised): from 8 s (18 atoms, 144 k-points, light settings) to 35 s (36 atoms, 72 k-points, light settings) on 16 vCPUs (AMD EPYC), summing to 2.4 min.", "r²SCAN relaxation (18 atoms, 196 k-points, spin-polarised, 6 steps): 15 s on 16 vCPUs (AMD EPYC).", "r²SCAN single point with band energies, 2 runs (18 atoms, 196 k-points, spin-polarised): 17 s (bands at 21 k-points) and 28 s (bands at 73 k-points) on 16 vCPUs (AMD EPYC).", "r²SCAN single point with band energies (18 atoms, 48 k-points, bands at 9 k-points, spin-polarised): 36 s on 4 vCPUs (AMD EPYC).", "r²SCAN+SOC single point with band energies, 2 runs (18 atoms, 48 k-points): 69 s (bands at 9 k-points) and 7.2 min (with a search for the band edges over many further k-points) on 16 vCPUs (AMD EPYC).", "Together these used 3.2 vCPU-hours."]}}